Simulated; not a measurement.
{"formula": "Ba4Bi2O", "space_group": "I4mm", "property": "self-trapping of a carrier as a small polaron", "of": {"carrier": "electron"}, "method": {"name": "r²SCAN+rVV10 supercell at one k-point, searched from several distortions in PBEsol, with the carrier's self-interaction avoided by taking its energy from an orbital of the distorted, neutral cell and its forces from a run with a twentieth of it", "program": "VASP 6.6.1, with our DFT code for the permittivities", "known_error": "In 34 cases in oxides and halides, of which only three were free holes, it agreed with measurement on whether a carrier traps itself."}, "notes": ["A starting distortion around a single atom was calculated for Ba, and for no other element.", "Only a few of the crystal's bonds and sites were distorted, so a trap elsewhere isn't ruled out.", "The values leave out spin–orbit coupling.", "The remaining notes are on the crystal's structure and ground state.", "The ground state's two gaps alone don't show whether spin–orbit coupling has inverted the bands.", "Without spin–orbit coupling, the gap in r²SCAN+rVV10 of a compound of Pb, Bi or Po can be far wider than the real one, as it is in PbTe and Bi₂Te₃.", "With spin–orbit coupling a gap in r²SCAN+rVV10 is usually too narrow, unless the bands are inverted, so it needn't be nearer the real one than the gap without."], "values": {"trapping_energy_eV": 0.0}, "structure": {"cell": {"a": 5.26, "c": 18.766}, "sites": [["Ba", "2a", 0, 0, 0], ["Ba", "2a", 0, 0, 0.3436], ["Ba", "4b", 0, 0.5, 0.1632], ["Bi", "2a", 0, 0, 0.5276], ["Bi", "2a", 0, 0, 0.8023], ["O", "2a", 0, 0, 0.144]], "relaxed_in": "r²SCAN+rVV10", "starting_structure": "a calculated one from the Materials Project"}, "ground_state": {"method": "r²SCAN+rVV10", "program": "our DFT code", "energy_above_hull_meV_per_atom": 0, "magnetic_order": "none"}, "notes_on_the_results": {"notes": ["The supercell has 56 atoms, and its images lie 10.5 Å apart. In that cell, at one mean-value k-point, away from Γ, VASP relaxed four starting distortions with PBEsol, in which none bound the electron, and then the likeliest of them with r²SCAN+rVV10. In r²SCAN+rVV10, at that k-point, the undistorted cell's lowest empty orbital is 83% on Ba and 14% on Bi, counting only what lies within spheres about the atoms, which would miss much of it if it is s-like.", "No self-trapped electron was found. From the likeliest starting structure it spread too far to count as localised in both functionals, even when the forces that it exerts on the atoms were artificially increased. So the trapping energy is given as 0. A large polaron, wider than the cell, isn't ruled out."]}, "run_times": {"this_property": ["Our DFT code, r²SCAN single point, 2 runs (7 atoms): 6 s (36 k-points) and 18 s (147 k-points) on 4 vCPUs (Intel Xeon).", "Our DFT code, r²SCAN single point with band energies, 2 runs (7 atoms, 100 k-points): 8 s (bands at 3 k-points) and 15 s (bands at 59 k-points) on 4 vCPUs.", "Our DFT code, r²SCAN DFPT Γ-point phonons, permittivity and Born charges with their ground state (7 atoms, 100 k-points, 600-point k-mesh for the density and further k-points of its own for the field's response): 52 s on 16 vCPUs (AMD EPYC).", "pydefect, finite-size charge corrections: 3 s on 4 vCPUs (Intel Xeon)."]}}